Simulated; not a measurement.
{"formula": "Zr4Cu", "space_group": "I4/m", "property": "electric field gradients and quadrupole couplings", "method": {"name": "r²SCAN", "program": "dft", "known_error": "In our tests on 74 crystals, 83 quadrupole couplings of various elements lay typically 10% from the measured ones, and within 25% four times in five, though small ones can be far off."}, "notes": ["The gradients are for atoms at rest. Vzz is the tensor's principal value of largest size. A coupling is the size of eQVzz/h, for the isotope's tabulated quadrupole moment Q (Stone, IAEA, INDC(NDS)-0833, 2021)."], "caution": "Some of these results are doubtful; see the notes after them.", "structure": {"cell": {"a": 8.02, "c": 3.239}, "sites": [["Zr", "8h", 0.2224, 0.4186, 0], ["Cu", "2a", 0, 0, 0]], "relaxed_in": "r²SCAN", "starting_structure": "a calculated one from the Alexandria database"}, "values": {"sites": {"Zr": {"Vzz_1e21_V_per_m2": 0.78, "asymmetry": 0.55, "isotope": "91Zr", "quadrupole_coupling_size_MHz": 3.32, "highest_NQR_line_MHz": 0.946}, "Cu": {"Vzz_1e21_V_per_m2": 2.1, "asymmetry": 0.0, "Vzz_axis": "along c", "isotope": "63Cu", "quadrupole_coupling_size_MHz": 11.2, "highest_NQR_line_MHz": 5.59}}}, "ground_state": {"method": "r²SCAN", "program": "dft", "energy_above_hull_meV_per_atom": 67, "magnetic_order": "none"}, "notes_on_the_results": {"notes": ["By Löwdin's projections, Cu's d orbitals hold 9.67 electrons, and dxy + dx²−y² − (dxz + dyz)/2 − dz² is +0.01, with z along the axis of Vzz. These counts move charge from anions to cations, so they compare only between sites with like neighbours, and to about 0.03 electron. A positive imbalance makes Vzz more positive, but uneven p orbitals, which aren't counted, often outweigh it.", "At Zr, a coarser mesh of k-points may change the gradient by up to a quarter, or by 0.04 × 10²¹ V/m² where it is small."]}, "run_times": {"this_property": ["r²SCAN single point with electric field gradients (5 atoms, 3,993 k-points): 12 s on 16 vCPUs (AMD EPYC).", "r²SCAN single point with electric field gradients (5 atoms, 2,187 k-points): 24 s on 4 vCPUs (AMD EPYC).", "r²SCAN single point (5 atoms, 1,029 k-points): 18 s on 4 vCPUs (AMD EPYC).", "Together these used 6.0 vCPU-minutes."]}}